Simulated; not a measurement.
{"formula": "DyCd3", "space_group": "Cmcm", "property": "surface energy and work function", "of": {"face": "(1 1 0)", "termination": "Cd, with Cd at 0.31 Å and Cd at 1.10 Å beneath it as cut"}, "method": {"name": "r²SCAN on a slab", "program": "our DFT code"}, "notes": ["The cut breaks 25.6 Cd–Cd (2.99 to 3.28 Å) and 12.8 Dy–Cd (3.30 to 3.54 Å) bonds per nm², for the two new faces together.", "The slab is bare and stoichiometric. A learned potential (PET-OMat) chose its cut and starting positions, from which r²SCAN relaxed it.", "The remaining notes are on the crystal's structure and ground state.", "Dy is calculated as trivalent, with its 4f electrons held in the core, so their moment and levels are left out. Its PAW file is pslibrary's, regenerated with an added f projector that was set by agreement with VASP."], "caution": "Some of these results are doubtful; see the notes after them.", "structure": {"cell": {"a": 7.039, "b": 10.879, "c": 4.83}, "sites": [["Dy", "4c", 0, 0.1376, 0.25], ["Cd", "4c", 0, 0.6743, 0.25], ["Cd", "8g", 0.2157, 0.4067, 0.25]], "relaxed_in": "r²SCAN", "starting_structure": "a calculated one from the Materials Project", "slab": {"atoms": 24, "thickness_A": 17.7, "surface_cell": {"a": 4.83, "b": 6.48, "gamma": 90.0}}}, "values": {"surface_energy_J_per_m2": null, "work_function_eV": null}, "ground_state": {"method": "r²SCAN", "program": "our DFT code", "energy_above_hull_meV_per_atom": 0, "magnetic_order_without_4f_moments": "none"}, "notes_on_the_results": {"notes": ["More than 3.5 Å below the face, neighbouring atoms move 0.7 Å against each other as the slab relaxes, so it may no longer be a piece of this crystal. So its figures are unreliable, and none is given as a value."], "on_the_method": {"known_error": "None applies, since it gives no value."}}, "run_times": {"this_property": ["The learned potential PET-OMat, first guess at the structure, which DFT may not use (8 atoms): 8 s on 4 vCPUs (AMD EPYC).", "The learned potential PET-OMat, screening and relaxations of candidate slabs, 3 runs (at most 112 atoms): from 34 s (1 face) to 2.3 min (12 faces) on 16 vCPUs, summing to 3.7 min.", "Our DFT code, r²SCAN relaxation in a fixed cell, 4 runs (24 atoms, cell with vacuum): from 41 s (48 k-points, 4 steps) to 66 s (48 k-points, 6 steps) on 16 vCPUs, summing to 3.3 min.", "Our DFT code, r²SCAN single point, 7 runs: from 20 s (8 atoms, 1,188 k-points) to 62 s (24 atoms, 96 k-points, cell with vacuum) on 16 vCPUs, summing to 4.3 min.", "Together these used 3.0 vCPU-hours.", "These runs were for 4 cuts of its faces together."]}}